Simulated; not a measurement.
{"formula": "ZrRhCu2", "space_group": "I4/mmm", "property": "electric field gradients and quadrupole couplings", "method": {"name": "r²SCAN", "program": "dft", "known_error": "In our tests on 74 crystals, 83 quadrupole couplings of various elements lay typically 10% from the measured ones, and within 25% four times in five, though small ones can be far off."}, "notes": ["The gradients are for atoms at rest. Vzz is the tensor's principal value of largest size. A coupling is the size of eQVzz/h, for the isotope's tabulated quadrupole moment Q (Stone, IAEA, INDC(NDS)-0833, 2021)."], "caution": "Some of these results are doubtful; see the notes after them.", "structure": {"cell": {"a": 3.745, "c": 8.239}, "sites": [["Zr", "2a", 0, 0, 0], ["Rh", "2b", 0, 0, 0.5], ["Cu", "4d", 0, 0.5, 0.25]], "relaxed_in": "r²SCAN", "starting_structure": "a calculated one from the Alexandria database"}, "values": {"sites": {"Zr": {"Vzz_1e21_V_per_m2": 1.92, "asymmetry": 0.0, "isotope": "91Zr", "quadrupole_coupling_size_MHz": 8.17, "highest_NQR_line_MHz": 2.45}, "Rh": {"Vzz_1e21_V_per_m2": -15.3, "asymmetry": 0.0}, "Cu": {"Vzz_1e21_V_per_m2": -1.66, "asymmetry": 0.0, "Vzz_axis": "along c", "isotope": "63Cu", "quadrupole_coupling_size_MHz": 8.82, "highest_NQR_line_MHz": 4.41}}}, "ground_state": {"method": "r²SCAN", "program": "dft", "energy_above_hull_meV_per_atom": 2, "magnetic_order": "none"}, "notes_on_the_results": {"notes": ["By Löwdin's projections, Cu's d orbitals hold 9.70 electrons, and dxy + dx²−y² − (dxz + dyz)/2 − dz² is +0.01, with z along the axis of Vzz. These counts move charge from anions to cations, so they compare only between sites with like neighbours, and to about 0.03 electron. A positive imbalance makes Vzz more positive, but uneven p orbitals, which aren't counted, often outweigh it.", "At Zr and Rh, a coarser mesh of k-points may change the gradient by up to a quarter, or by 0.04 × 10²¹ V/m² where it is small."]}, "run_times": {"this_property": ["r²SCAN single point with electric field gradients (4 atoms, 18,000 k-points): 21 s on 16 vCPUs (AMD EPYC).", "r²SCAN single point with electric field gradients (4 atoms, 6,912 k-points): 30 s on 4 vCPUs (AMD EPYC).", "r²SCAN single point (4 atoms, 3,888 k-points): 23 s on 4 vCPUs (AMD EPYC).", "Together these used 9.1 vCPU-minutes."]}}